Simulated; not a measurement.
{"formula": "Y2NiRu3", "space_group": "R-3m", "property": "Mössbauer parameters", "of": {"nucleus": "99Ru"}, "method": {"name": "r²SCAN", "program": "dft", "known_error": "In our tests its isomer shifts missed 11 measured ones by 0.06 mm/s on average, of a range of 1.9."}, "notes": ["The parameters are for atoms at rest. Velocities are for the γ ray of 89.4 keV. The coupling is eQVzz, for the excited level's tabulated quadrupole moment Q of +231 mb (Stone, IAEA, INDC(NDS)-0833, 2021).", "The isomer shift is against Ru metal, from the density at the nucleus by a straight line that is fitted to the measured shifts of 11 sites. Four of those are complex ions, which we calculated in salts of our own choice. We haven't compared this nucleus's calculated couplings with measured ones."], "values": {"sites": {"Ru": {"isomer_shift_mm_per_s": 0.18, "quadrupole_coupling_mm_per_s": 0.29, "Vzz_1e21_V_per_m2": 3.72, "asymmetry": 0.08, "Vzz_axis": "at 66° to its shortest bond (to Ru)"}}}, "structure": {"cell": {"a": 5.214, "c": 12.998}, "sites": [["Y", "6c", 0, 0, 0.377], ["Ni", "3a", 0, 0, 0], ["Ru", "9d", 0.5, 0, 0.5]], "relaxed_in": "r²SCAN", "starting_structure": "a calculated one from the Materials Project"}, "ground_state": {"method": "r²SCAN", "program": "dft", "energy_above_hull_meV_per_atom": 0, "magnetic_order": "none"}, "notes_on_the_results": {"notes": ["By Löwdin's projections, Ru's d orbitals hold 7.36 electrons, and dxy + dx²−y² − (dxz + dyz)/2 − dz² is −0.06, with z along the axis of Vzz. These counts move charge from anions to cations, so they compare only between sites with like neighbours, and to about 0.03 electron. A positive imbalance makes Vzz more positive, but uneven p orbitals, which aren't counted, often outweigh it."]}, "run_times": {"this_property": ["r²SCAN single point with electric field gradients (6 atoms, 16×16×16 k-mesh): 14 s on 16 vCPUs (AMD EPYC).", "r²SCAN single point with electric field gradients (6 atoms, 12×12×12 k-mesh): 16 s on 4 vCPUs (AMD EPYC).", "r²SCAN single point (6 atoms, 1,024 k-points): 16 s on 4 vCPUs (AMD EPYC).", "Together these used 5.9 vCPU-minutes."]}}